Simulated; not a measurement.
{"property": "core-level binding energies and their shifts (XPS)", "surface": "hydroxylated monoclinic HfO₂(-111), with 2.3 terminal OH, 2.3 bridging OH and 2.3 H₂O per nm²", "species": "What this step leaves on the surface.", "step": "First ligand exchange, on hydroxylated monoclinic HfO₂(-111), with 2.3 terminal OH, 2.3 bridging OH and 2.3 H₂O per nm²: GaMe₃ binds at O–H and loses Me as CH₄", "equation": "O–H* + GaMe₃ → O–GaMe₂* + CH₄", "notation": "A star marks what is bound to the surface. Me is methyl.", "molecules": ["GaMe₃, trimethylgallium (TMGa)", "CH₄, methane"], "structure_from": "r²SCAN+rVV10 in our DFT code relaxed it, after a search with a learned potential. In that functional the step's energy is -2.24 eV, where a negative one is downhill. That doesn't show that the step occurs, and the product may have lower forms.", "series": ["Core levels after a step on several surfaces: GaMe₃ binds at X–H and loses Me as CH₄, changing the surface", "Core levels after a step on hydroxylated monoclinic HfO₂(-111), with 2.3 terminal OH, 2.3 bridging OH and 2.3 H₂O per nm²: MMe₃ binds at O–H and loses Me as CH₄, changing the central atom M"], "slab": "The slab was cut from the bulk crystal, with 3 trilayers, of which the lowest is held. Water was partly split on it, at places that were sought with the learned potential PET-MAD and ranked in r²SCAN+rVV10. Its back has the same ending, which is held too. Here its cell has 84 O, 36 Hf, 29 H, Ga and 2 C in all, on 1.31 nm², which makes 0.76 of the added species per nm².", "definition": "A binding energy is the energy that takes one electron out of that atom's core shell, with the other electrons relaxed and the nuclei held, as in the main line of an X-ray photoelectron spectrum (XPS). It counts from the clean face's vacuum level, with the substrate's own lines held where they are on the clean face, as spectra are aligned in practice. A measured spectrum counts from the sample's Fermi level, and so lies several eV lower, so it's the distances between the lines here, the substrate's included, that compare with one. A shift is this line less the other, so that a positive one is a higher binding energy. Its initial-state part is the change in the depth of the shell's Kohn–Sham level without a hole, and its final-state part is the rest, which is negative where the hole is better screened. Satellites, multiplets and vibrations are left out.", "method": "Plane-wave PAW DFT in VASP 6.6.1, in r²SCAN, HSE06 and PBEsol, all on that one structure, with a cutoff of 450 eV, real-space projectors, Gaussian smearing of 0.05 eV, the Γ point, and the Coulomb kernel cut off across the vacuum. The PAW files are O, Hf_sv_GW, H, Ga_d and C. Each energy is the difference of two self-consistent total energies, with and without the hole (ΔSCF). The hole is spherical and has no spin, and the rest of the core is frozen. The runs have no spin. The electron leaves the slab. Our own classical correction turns the thin slab, with a hole in every cell, into a thick solid with one hole. It treats the hole as a charge in a layered dielectric (after Komsa and Pasquarello, Phys. Rev. Lett. 110, 095505, 2013), whose permittivity is the slab's own answer to a field in r²SCAN. With a hole the bands' fillings are held, with few or no empty bands, so VASP's warnings of too few bands and of their order are expected. The energy is minimised until a step gains under 3 meV, or for at most 16 steps (twice, if those still gain over 30), in PBEsol from the ground state's orbitals, and then in each other functional from the last one's. That aims at the state which grows out of the ground state, though where the hole pulls an empty level down, electrons can drift into it. Charges are Bader's, from critic2, and count the hole's own. They're only a rough guide to a shift, since a hole makes its atom's basin swell, and the border between two atoms of one element moves easily. So a species' gain of Bader electrons overstates what the hole draws from the slab, most of all where its atom is bonded to the surface. A bond here is a distance within about 0.4 Å of the sum of two covalent radii.", "scale": "The calculation gives only differences, so each functional is made to match one measured line of each element, which no shift depends on: Ga 2p3/2 at 1116.4 eV from the Fermi level in gallium (as given by the X-Ray Data Booklet), with HSE06 made to match r²SCAN on GaMe3 gas instead; C 1s at 290.84 eV in CH4 gas (as given by Wang and Chong, 2025); O 1s at 539.9 eV in H2O gas (as given by Ozaki et al., 2016); Hf 4f7/2 at 14.2 eV from the Fermi level in hafnium (as given by the X-Ray Data Booklet), with HSE06 made to match r²SCAN on HfCl4 gas instead. ", "known_errors": "Our lab check was on OH, water and small molecules on oxides, half of them on TiO₂. r²SCAN missed 14 measured shifts between two lines of one element in one sample by 0.30 eV on average, or 11% of their mean size (HSE06 by 0.31 eV and PBEsol by 0.29 eV), and by 1.1 at most, and had the right sign in 14 of the 14 of 0.2 eV or more. It missed 4 distances between lines of unlike elements by 0.34 eV on average, or 0.16% (HSE06 by 0.26 eV and PBEsol by 0.53 eV), and by 0.5 at most. That met our own marks. It had no case like this one, with such a species on this sort of substrate, so these values' errors may be larger. The scale of Ga and Hf is set in a metallic crystal, and carries over to other materials less well. On such scales r²SCAN's binding energies of gases were off from measurements by -0.1 to +0.1 eV for Sn, -1.2 to -0.3 eV for Ti, -1.1 to -0.3 eV for Cr, +0.3 to +0.4 eV for Fe and +0.2 to +0.9 eV for Co (at most 0.3%), and no other element was tested. A distance between such a line and another element's has that error too, and shifts between like compounds should be surer. On the molecules by which we chose the PAW files, r²SCAN's shifts differed on average from those of all-electron PySCF, whose whole core relaxes, by 0.04 eV for Ga (2%; 4 molecules; 0.29 eV in the final-state part alone), 0.05 eV for C (1%; 10 molecules; 0.03 eV in the final-state part alone), 0.03 eV for O (2%; 8 molecules; 0.05 eV in the final-state part alone) and 0.04 eV for Hf (2%; 3 molecules; 0.25 eV in the final-state part alone). In tests on a few insulators and semiconductors, a line moved by 0.03 eV on average and 0.16 at most with the holes twice as far apart, at the same coverage (21 holes, in PBEsol); by 0.03 eV on average and 0.10 at most with a thicker slab (9 holes, in PBEsol); by 0.01 eV on average and 0.08 at most with a finer k-mesh (15 holes, in PBEsol); by 0.03 eV on average and 0.13 at most with a cutoff of 600 eV and exact projectors (9 holes, in r²SCAN). Between our thin slabs of one compound, the distance of the substrate's own lines from each other varies by up to about 0.4 eV (0.7 in SrTiO₃). No shift of a surface species from a free molecule was checked against measurements, and such a one also has the error of the face's vacuum level. The lines are for this coverage, and include the field of the species in the other cells. In three PBEsol tests outside metals, a quarter of the coverage moved a line by 0.14 to 0.37 eV, or 14 to 27% of the species' change to the vacuum level. A line also depends on its structure: bonds 0.02 Å shorter moved one molecule's Hf 4f by 0.22 eV.", "doubts_on_the_structure": ["Each line's atom is described by its bonds in the structure that was used."], "substrate": {"about": "Its own lines are of a hole on one atom near the clean slab's middle, which is only 5 Å under its outermost atoms, moved by their initial-state shifts to the mean of that element's atoms there.", "binding_energy_eV": {"Hf 4f7/2": {"r²SCAN": 20.85, "HSE06": 20.83, "PBEsol": 20.5}, "O 1s": {"r²SCAN": 534.74, "HSE06": 534.72, "PBEsol": 534.89}}, "standard_deviation_of_those_atoms'_levels_in_r²SCAN_eV": {"Hf": 0.04, "O": 0.27}, "electronic_permittivity_in_the_slab's_middle_in_r²SCAN": 4.5, "change_of_the_vacuum_level_from_the_clean_face's_in_r²SCAN_eV": 0.07}, "lines": [{"line": "Ga 2p3/2", "atom": "Ga1", "which_is": "Ga in C2H6Ga, bonded to 2 C, and to 2 O of the surface", "atoms_like_it_with_itself": 1, "bond_lengths_ang": {"C": [1.96, 1.96], "surface O": [1.92, 1.99]}, "height_over_the_clean_face's_outermost_heavy_atom_ang": 1.0, "binding_energy_eV": {"r²SCAN": 1121.84, "HSE06": 1121.89, "PBEsol": 1121.68}, "shifts": [{"from": "free GaMe3's Ga bonded to 3 C", "eV": {"r²SCAN": -1.32, "HSE06": -1.27, "PBEsol": -1.39}, "initial-state_part_in_r²SCAN_eV": -0.41, "final-state_part_in_r²SCAN_eV": -0.91}], "in_r²SCAN": {"bader_charge_without_and_with_the_hole_e": [1.51, 1.83], "species'_gain_of_bader_electrons_with_the_hole": 0.24, "correction_for_the_hole's_images_already_included_eV": 2.82}}, {"line": "C 1s", "atom": "C2", "which_is": "C in C2H6Ga, bonded to 3 H and Ga", "atoms_like_it_with_itself": 2, "bond_lengths_ang": {"H": [1.09, 1.09, 1.09], "Ga": [1.96]}, "height_over_the_clean_face's_outermost_heavy_atom_ang": 2.3, "binding_energy_eV": {"r²SCAN": 288.63, "HSE06": 288.67, "PBEsol": 288.69}, "shifts": [{"from": "free GaMe3's C bonded to 3 H and Ga", "eV": {"r²SCAN": -0.94, "HSE06": -0.93, "PBEsol": -0.99}, "initial-state_part_in_r²SCAN_eV": -0.07, "final-state_part_in_r²SCAN_eV": -0.87}], "in_r²SCAN": {"bader_charge_without_and_with_the_hole_e": [-0.39, -1.19], "species'_gain_of_bader_electrons_with_the_hole": 0.13, "range_of_the_like_atoms'_initial-state_shifts_from_this_one_eV": [0.0, 0.21], "correction_for_the_hole's_images_already_included_eV": 3.01}}, {"line": "O 1s", "atom": "O3", "which_is": "surface O bonded to H and Hf, and to Ga of the species", "atoms_like_it_with_itself": 1, "bond_lengths_ang": {"H": [0.97], "Hf": [2.18], "species Ga": [1.92]}, "height_over_the_clean_face's_outermost_heavy_atom_ang": 0.0, "binding_energy_eV": {"r²SCAN": 536.42, "HSE06": 536.4, "PBEsol": 536.42}, "shifts": [{"from": "the substrate's own line", "eV": {"r²SCAN": 1.68, "HSE06": 1.68, "PBEsol": 1.53}, "initial-state_part_in_r²SCAN_eV": 0.56, "final-state_part_in_r²SCAN_eV": 1.12}], "in_r²SCAN": {"bader_charge_without_and_with_the_hole_e": [-1.32, -0.84], "correction_for_the_hole's_images_already_included_eV": 2.65}}, {"line": "O 1s", "atom": "O4", "which_is": "surface O bonded to H and Hf, and to Ga of the species", "atoms_like_it_with_itself": 1, "bond_lengths_ang": {"H": [0.96], "Hf": [2.17], "species Ga": [1.99]}, "hydrogen_bonds": ["accepted from O, 2.18 Å from the H"], "height_over_the_clean_face's_outermost_heavy_atom_ang": -0.3, "binding_energy_eV": {"r²SCAN": 536.64, "HSE06": 536.61, "PBEsol": 536.62}, "shifts": [{"from": "the substrate's own line", "eV": {"r²SCAN": 1.9, "HSE06": 1.89, "PBEsol": 1.74}, "initial-state_part_in_r²SCAN_eV": 0.93, "final-state_part_in_r²SCAN_eV": 0.97}], "in_r²SCAN": {"bader_charge_without_and_with_the_hole_e": [-1.31, -0.93], "correction_for_the_hole's_images_already_included_eV": 2.62}}], "agreement_of_the_functionals": {"shifts_whose_sign_they_agree_on": 4, "shifts_whose_sign_they_disagree_on": 0, "their_mean_span": "0.12 eV, or 8% of the shifts' mean size"}, "clean_face's_top_atoms'_binding_energies_in_r²SCAN_eV": ["O bonded to 2 H and Hf, 0.0 Å deep: 537.98", "O bonded to H and Hf, 0.3 Å deep: 535.97", "O bonded to H and 2 Hf, 1.0 Å deep: 536.33", "O bonded to 3 Hf, 1.7 Å deep: 534.41", "O bonded to 4 Hf, 3.0 Å deep: 535.10", "O bonded to 3 Hf, 2.3 Å deep: 534.28"], "structure": {"about": "In Å, with z along the outward normal. The atoms with lines are numbered, and the rest of the species and the slab's nearest atoms follow.", "cell_ang": [[11.87, 0.0, 0.0], [-4.945, 11.033, 0.0], [0.0, 0.0, 25.0]], "atoms": ["Ga1 0.00 0.00 0.00", "C2 1.03 1.06 1.29", "O3 -1.02 1.23 -1.06", "O4 1.39 -0.55 -1.31", "C -1.21 -1.51 0.34", "H -1.74 -1.33 1.28", "H -0.71 -2.47 0.41", "H -1.99 -1.56 -0.43", "H 1.78 0.45 1.80", "H 1.55 1.87 0.78", "H 0.39 1.49 2.05", "H 2.27 -0.57 -0.91", "H -0.65 2.12 -0.97", "Hf 1.60 -0.16 -3.43", "Hf -1.52 1.10 -3.18", "H 0.55 -2.55 -1.56", "O -2.77 -0.52 -2.58", "O -0.36 -0.72 -3.21", "O 3.64 -0.50 -2.72", "O 0.03 -3.22 -2.03", "O -1.95 3.20 -2.76", "O 0.53 1.68 -3.31", "Hf -1.64 -2.32 -3.09", "H -1.12 -5.33 -0.95", "H -3.51 3.24 -0.82", "O 2.06 -2.13 -4.02", "H -4.18 -4.05 -0.80", "O -2.60 -4.19 -2.72", "O 0.67 4.21 -2.01"]}, "run_times": ["the ground state of a slab in VASP, in PBEsol and then r²SCAN and then HSE06, with its answer to a field (152 atoms): 4,517 s on 16 vCPUs (AMD EPYC).", "a core hole of a slab in VASP, in PBEsol and then r²SCAN and then HSE06, 4 runs (152 atoms): 2,385 to 2,656 s each on 16 vCPUs (AMD EPYC, Intel Xeon)."]}